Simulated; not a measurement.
{"formula": "ZnBeSe2", "space_group": "Pmn2_1", "property": "band gap under pressure", "method": {"name": "r²SCAN, from cells of slightly less and more volume with the shape and atoms relaxed, at 0 K", "program": "dft", "known_error": "In our tests of r²SCAN on nine mostly stiff crystals without moments, the gap's dE/d ln V was on average 1.0 eV from the measured one and its dE/dP 7 meV per GPa, though a soft crystal's error per GPa can be many times that."}, "notes": ["The remaining notes are on the crystal's structure and ground state.", "The gap in r²SCAN is typically 20 to 30% too narrow, by our tests."], "values": {"gap_slope_with_pressure_meV_per_GPa": 64.6, "gap_slope_with_log_volume_eV": -4.59, "least_direct_gap_slope_with_log_volume_eV": -4.59, "hydrostatic_bulk_modulus_GPa": 71.1}, "structure": {"cell": {"a": 3.807, "b": 6.664, "c": 6.265}, "sites": [["Zn", "2a", 0, 0.0917, 0], ["Be", "2a", 0, 0.4218, 0.4977], ["Se", "2a", 0, 0.105, 0.3867], ["Se", "2a", 0, 0.435, 0.8619]], "relaxed_in": "r²SCAN", "starting_structure": "a calculated one from the Alexandria database"}, "ground_state": {"method": "r²SCAN", "program": "dft", "energy_above_hull_meV_per_atom": 33, "band_gap_eV": 2.94, "magnetic_order": "none"}, "notes_on_the_results": {"notes": ["With 2% less and more volume (steps of 0.02 in ln V), and the shape and atoms relaxed, the pressure changes by +1.48 and −1.36 GPa, which is a bulk modulus of 71.1 GPa. Each 1% of volume changes a by 0.37%, b by 0.30% and c by 0.33%.", "The r²SCAN gap changes by +92 meV when squeezed and by −92 meV when stretched, so dE/d ln V is −4.59 eV and dE/dP is 64.6 meV per GPa.", "The gap stays direct, so the least direct gap has nearly the same slope."]}, "run_times": {"this_property": ["r²SCAN relaxation in a fixed cell, 6 runs (8 atoms, 224 k-points): from 4 s (2 steps) to 11 s (4 steps) on 16 vCPUs, summing to 37 s.", "r²SCAN single point with band energies, 3 runs (8 atoms, bands at 35 k-points): from 10 s (60 k-points) to 10 s (54 k-points) on 4 vCPUs (Intel Xeon), summing to 30 s.", "Together these used 12 vCPU-minutes."]}}